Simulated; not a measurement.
{"title": "A matched pair for the selective deposition of HfO₂: HfCp(NMe₂)₃, with no inhibitor, on Cu(111) and on hydroxylated Si₃N₄", "precursor": "HfCp(NMe₂)₃ [(cyclopentadienyl)tris(dimethylamido)hafnium]", "series": ["Selective deposition: each precursor, with no inhibitor, on two surfaces. The first is bare Cu(111), and the second is β-Si₃N₄(0001) with 6.0 OH and 6.0 NH per nm²", "Selective deposition: HfCp(NMe₂)₃ [(cyclopentadienyl)tris(dimethylamido)hafnium], with no inhibitor, on two surfaces. The first is bare Cu(111), and the second is each member in turn"], "method": "Plane-wave PAW DFT, on periodic slabs. Learned potentials quenched any glass and proposed the poses and paths, and r²SCAN+rVV10 refined the lowest, so it gives the structures, bond lengths and charges. The other functionals' energies are single points on those structures, with hybrids only where the slab has a gap. A lower pose or path may exist, and only a few sorts of first reaction were searched.", "known_errors": "Such calculations failed our test of whether they predict a measured selectivity. A kinetic rule, which we fixed beforehand, turned their energies into a call of growth on one surface, on the other, or with no selectivity. It was right for 22 of 50 published cases (44%), where always saying “no selectivity” is right for 25. Of the 25 selective cases it got 6 and had 3 backwards, and it called 9 of the other 25 selective. Where all the functionals agreed it was right for 19 of 38. On 24 further cases it got 11, as does that same guess. This tests the slabs, the energies and that rule together, and says nothing of any one energy's accuracy. The simpler comparisons of rates that are given here weren't tested themselves, and neither they nor the methods' agreement should be read as a forecast of whether or where a film grows. Each surface is one small, ideal patch, which is taken to stay as it is. A rate is that of the most reactive site that was found, however scarce, so a face with few such sites can seem as reactive as one with many. Steps, grain boundaries, dirt, later reactions, the precursor's decomposition in the gas and the growth of nuclei are left out, so a ratio of first steps' rates isn't a film's selectivity. This method's transition states missed our check against measurements: r²SCAN+rVV10 put 18 of 19, mostly of small molecules on silicon and metals, lower against the gas than experiments do, and was off by 0.38 eV on average (76% of their mean size, or 3.7 decades in a rate at 250 °C), and rev-vdW-DF2 by 0.30 eV (59%). A second check judged r²SCAN+rVV10's mean errors by pass marks that we fixed beforehand. Its measurements are mostly of small molecules, and its desorptions mostly of weakly bound ones, near 200 K. The 55 free-energy barriers to desorption from metals were 22% off, mostly too high, which passes, but is no better than guessing one value for all (rev-vdW-DF2 was 30% off, mostly too low, and misses). Without Au and Ag r²SCAN+rVV10's error is 32%, which would miss. The 31 on bare oxides and graphite were 18% off, which passes (rev-vdW-DF2 was 29% off, and misses). The 20 prefactors of desorption were 1.5 decades off, mostly too high, which only just passes, but is no better than guessing one value for all. The 16 free-energy barriers to a first reaction on metals were 26% off, mostly too low, which misses (rev-vdW-DF2 was 26% off, mostly too low, and misses). The 14 free-energy barriers to a layer's decomposition on metals were 51% off, mostly too high, which misses, and is no better than guessing one value for all (rev-vdW-DF2 was 50% off, and misses). The worst was four times too high, in a perfect layer that left its fragments no free site, and 3 more layers gave no value. The 10 chances that a precursor reacts at a collision were 4.2 decades off, too high in 8, which misses, and is no better than guessing one value for all (rev-vdW-DF2 was 4.0 decades off, too high in 8, and misses). About half of those references are our estimates from the dose that saturates a face, whereas the calculation is for its best site. The 12 chances that H₂ or CH₄ reacts at a collision with a metal were 1.6 decades off, too high in 12, which passes (rev-vdW-DF2 was 1.0 decades off, too high in 10, and passes). The 43 full layers' densities were 27% off, which misses. On metals the outcome was right for 42 of 43 molecules that react on heating, and 18 of 27 that leave whole, which misses. Another 5 of its slowest cases hadn't ended. No rate was checked for a precursor of Mo, Ru or Hf, on a native oxide, or for any precursor on a layer. The hydroxylated Si₃N₄ slab isn't in its lowest form. The values here count from the slab as it was prepared, unless they say otherwise.", "definitions": "Energies are electronic ones, in eV, with no zero-point term. A binding energy, a top and a reaction energy count from the surface and the molecule apart, and are negative where they lie lower. A reaction's top is its highest saddle, or what stands in for one, and its products may lie higher still. Its barrier is that top above the whole molecule's bound state, as it's given. No barrier was searched between that state and the gas or a path's start, so the desorption barrier is taken as the binding's size. A reaction's values are those of the site where its path was followed, and its product may lie lower at another. A table of the fastest reaction's rates takes each method's own fastest at each temperature. A star marks what is bound to the surface, and ·H a molecule or ligand that has taken up a hydrogen.", "rates": {"about": "Rates are by transition-state theory, from each named method's energies on r²SCAN+rVV10's structures, with a value for each temperature. The spread is the range of the methods' logarithms. rev-vdW-DF2 and optB88-vdW are close kin, so their agreement shows little. Gases are ideal, with their translation, rigid rotation, symmetry number and spin. Calculated vibrations are r²SCAN+rVV10's harmonic ones, of the whole molecule and of the surface's light atoms that it engages. A small imaginary one counts as real, and any under 50 cm⁻¹ is raised to that. Estimated vibrations come from a rule of ours, which turns a gas's rigid motions into soft vibrations and is fitted to calculated ones, so their prefactors are only typical ones. On 919 calculated states, most of them outside that fit, it misses the free energy's thermal part by 12% on average (about 13-fold in a rate at 280 °C), and by far more with bulky ligands, so it's shifted to match a like calculated state where there is one. Every site is taken to cover 0.2 nm², to match the calculated one, to ignore its neighbours and to trap each molecule that strikes it while it's empty. Desorption follows from that by detailed balance. “At once” marks a constant over kT/h, about 10¹³ s⁻¹, where this theory fails and no spread is given. A reaction's rate is how fast an unreacted site is converted for good, if that were its only reaction. A product can fall back until its by-product leaves, or until a further step uses it up, which is assumed to take a second. Only the time that a site spends unreacted is counted, so a rate can exceed that step's. A reaction with no barrier, whose product lies below the bound molecule, is taken straight from the gas, with no wait as that molecule, so its rate is an upper limit. An H atom that splits off an arriving molecule on a metal is assumed not to return. The rate includes the wait for a molecule, so it can't exceed the collisions, and methods that all reach that limit may still differ on the barrier. Tunnelling, other conformers and a weakly bound molecule's free gliding are left out, so the spread isn't the whole error. These are single steps on an ideal face, and not rates of growth.", "celsius": [150, 250, 350], "pressures_Pa": {"precursor": 10}}, "surfaces": {"Cu(111)": {"is": "bare Cu(111)", "work_function_eV": {"r²SCAN+rVV10": 4.93}}, "hydroxylated Si₃N₄": {"is": "β-Si₃N₄(0001) with 6.0 OH and 6.0 NH per nm²", "note": "The crystal's own narrow channels run straight through the slab, to its held back. Its lowest empty level lies at its back.", "slab's_band_edges_from_the_vacuum_eV": {"r²SCAN+rVV10": {"highest_filled": -6.61, "lowest_empty": -1.92}, "HSE06-D3(BJ)": {"highest_filled": -7.25, "lowest_empty": -2.17}}}}, "precursor_on_the_clean_surfaces": {"Cu(111)": {"cell": "0.88 nm², 64 atoms before the gas, 4×4 k-points and 510 eV", "doubts": ["Some of these results are doubtful; see the notes after them."], "whole_molecule": {"held_by": "3 bonds between its N and the face's Cu and 3 bonds between its Hf and the face's Cu", "shortest_distances_Å": {"its N to the face's Cu": 2.24, "its Hf to the face's Cu": 3.09}, "its_most_stretched_bond": "Hf–N, by 4%", "bader_charge_of_the_bound_molecule_e": 0.0, "binding_energy_eV": {"r²SCAN+rVV10": -1.37, "rev-vdW-DF2": -0.8, "optB88-vdW": -1.01, "spread": "0.57 eV (42%)"}, "vibrations": "calculated", "desorption": {"log10_prefactor_per_second_at_250_C": 21.4, "log10_rate_constant_per_second": {"r²SCAN+rVV10": [5.9, 8.9, 10.8], "rev-vdW-DF2": [12.6, "at once", "at once"], "optB88-vdW": [10.1, 12.3, "at once"], "spread": [6.7, null, null]}}}, "fastest_reaction_by_r²SCAN+rVV10_at_250_C": {"equation": "HfCp(NMe₂)₃ → C₁₁H₂₂HfN₃* + H*, by C–H scission", "doubts": ["Some of these results are doubtful; see the notes after them."], "sort": "scission of one of its C–H bonds", "lengths_at_its_top_Å": {"C–H, parting": 1.83}, "bader_charge_of_the_gas's_atoms_at_its_end_e": 0.03, "barrier_eV": {"r²SCAN+rVV10": 0.72, "rev-vdW-DF2": 0.46, "optB88-vdW": 0.47, "spread": "0.26 eV (36%)"}, "top_eV": {"r²SCAN+rVV10": -0.64, "rev-vdW-DF2": -0.34, "optB88-vdW": -0.53, "spread": "0.30 eV (47%)"}, "reaction_energy_eV": {"r²SCAN+rVV10": -0.87, "rev-vdW-DF2": -0.5, "optB88-vdW": -0.7, "spread": "0.37 eV (43%)"}, "vibrations": "calculated", "log10_prefactor_per_second_at_250_C": 15.0, "notes_on_the_results": {"doubts": ["By r²SCAN+rVV10 at 250 °C its H could return within a second, so its rate holds only if that H is carried off."]}}, "log10_rate_of_the_fastest_reaction_per_site_per_second": {"r²SCAN+rVV10": [4.1, 3.9, 3.3], "rev-vdW-DF2": [2.5, 1.6, 0.9], "optB88-vdW": [4.0, 3.3, 2.5], "spread": [1.6, 2.3, 2.4]}, "other_reactions": [{"equation": "HfCp(NMe₂)₃ → Hf(C₅H₅)(NMe₂)₂* + NMe₂*", "doubts": ["Some of these results are doubtful; see the notes after them."], "r²SCAN+rVV10": {"top_eV": -0.77, "reaction_energy_eV": -1.3}, "notes_on_the_results": {"doubts": ["At 250 °C its product mostly falls back.", "On its path the molecule comes near its periodic image, so the values include that contact."]}}, {"equation": "HfCp(NMe₂)₃ → Hf(NMe₂)₃* + C₅H₅*", "doubts": ["Some of these results are doubtful; see the notes after them."], "r²SCAN+rVV10": {"top_eV": -0.23, "reaction_energy_eV": -1.75}, "notes_on_the_results": {"doubts": ["Another proposed path, which might be lower, came to nothing in DFT.", "On its path the molecule comes near its periodic image, so the values include that contact.", "Its reaction energy is that of a lower form of the product, to which no way was calculated."]}}], "notes_on_the_results": {"doubts": ["The bound molecule comes within 2.3 Å of its periodic image, so its energy includes that contact."]}}, "hydroxylated Si₃N₄": {"cell": "1.50 nm², 150 atoms before the gas, 1×1 k-points and 540 eV", "whole_molecule": {"held_by": "1 hydrogen bond between its N and the face's H", "shortest_distances_Å": {"its N to the face's H": 1.6}, "its_most_stretched_bond": "Hf–N, by 4%", "bader_charge_of_the_bound_molecule_e": 0.12, "binding_energy_eV": {"r²SCAN+rVV10": -0.96, "rev-vdW-DF2": -0.86, "optB88-vdW": -1.13, "HSE06-D3(BJ)": -1.04, "ωB97M-V": -0.98, "spread": "0.27 eV (28%)"}, "vibrations": "calculated", "desorption": {"log10_prefactor_per_second_at_250_C": 19.3, "log10_rate_constant_per_second": {"r²SCAN+rVV10": [8.8, 10.9, 12.2], "rev-vdW-DF2": [10.1, 11.9, 13.1], "optB88-vdW": [6.9, 9.3, 10.9], "HSE06-D3(BJ)": [8.0, 10.2, 11.6], "ωB97M-V": [8.6, 10.7, 12.0], "spread": [3.2, 2.6, 2.2]}}}, "fastest_reaction_by_r²SCAN+rVV10_at_250_C": {"equation": "O–H* + HfCp(NMe₂)₃ → O–Hf(C₅H₅)(NMe₂)₂* + HNMe₂", "doubts": ["Some of these results are doubtful; see the notes after them."], "sort": "exchange of its NMe₂ with the face's O–H", "reaction_energy_with_the_by_product_in_the_gas_eV": {"r²SCAN+rVV10": -1.55, "rev-vdW-DF2": -1.39, "optB88-vdW": -1.63, "HSE06-D3(BJ)": -1.69, "ωB97M-V": -1.68, "spread": "0.30 eV (19%)"}, "desorption_barrier_of_the_by_product_eV": "The products lie under 0.1 eV higher apart than where the path ended, which may be a strained state.", "vibrations": "calculated", "notes_on_the_results": {"doubts": ["No barrier was found on the path to its product, so its rate is an upper limit."]}}, "log10_rate_of_the_fastest_reaction_per_site_per_second": {"r²SCAN+rVV10": [4.1, 4.1, 4.0], "rev-vdW-DF2": [4.1, 4.1, 3.9], "optB88-vdW": [4.1, 4.1, 4.0], "HSE06-D3(BJ)": [4.1, 4.1, 4.0], "ωB97M-V": [4.1, 4.1, 4.0], "spread": [0.0, 0.0, 0.1]}, "other_reactions": [{"equation": "O–H* + HfCp(NMe₂)₃ → O–Hf(NMe₂)₃* + CpH", "doubts": ["Its top is the highest structure on the lowest way through all that DFT's search calculated, and may be no true saddle."], "r²SCAN+rVV10": {"top_eV": 0.34, "reaction_energy_with_the_by_product_in_the_gas_eV": -0.67}}]}}, "comparison": {"about": "These are calculated steps on ideal slabs, and no forecast of whether or where a film grows, even where the methods agree. A rule that we built on such steps called 22 of 50 published cases of selective deposition rightly (44%), where always saying “no selectivity” gets 25. What follows comes from the same states as the rates above. The precursor's uptake is how often an empty site gains it for at least a second. Where the bound molecule stays that long, every collision is assumed to count, less any that a calculated saddle before that state turns back. Otherwise it's the collisions times the chance of its likeliest reaction that leaves its central atom there. It has a range where a product can fall back or carry that atom off, or where the whole molecule, if it ignored its neighbours, would fill most sites but leaves within a second, as the further step that uses that state up takes a second or no time. Where r²SCAN+rVV10 has a by-product leave within that second, its calculated exit is the further step, and gives no range.", "log10_of_the_precursor's_uptake_on_Cu(111)_over_that_on_hydroxylated Si₃N₄": {"r²SCAN+rVV10": [0.0, -0.1, -0.8], "rev-vdW-DF2": [-1.6, -2.5, -2.9], "optB88-vdW": [-0.1, -0.8, -1.6], "spread": [1.6, 2.4, 2.1]}, "at_250_C": "By r²SCAN+rVV10, on Cu(111) the precursor is taken up by reacting (HfCp(NMe₂)₃ → C₁₁H₂₂HfN₃* + H*, by C–H scission), at about 10^4 s⁻¹. On Cu(111) that holds only if the H that it loses doesn't return, which is unlikely unless it reacts further, as the step is uphill in free energy even with that H gone as H₂. On hydroxylated Si₃N₄ the precursor is taken up by reacting (O–H* + HfCp(NMe₂)₃ → O–Hf(C₅H₅)(NMe₂)₂* + HNMe₂), at about 10^4 s⁻¹. On hydroxylated Si₃N₄ DFT didn't search for a barrier on the way to that path's start, so the rate may be too high. Its calculated uptake is within tenfold on the two by r²SCAN+rVV10 and optB88-vdW, but at least tenfold faster on hydroxylated Si₃N₄ by rev-vdW-DF2. It's over 1 s⁻¹ on both by all 3 methods."}, "run_times": {"about": "Measured hours of all the calculations that this pair draws on, most of which other records share. A card is a GPU.", "programs": ["dft", "dft", "PET-MAD-S 1.6.0", "dft-python", "simple-dftd3 1.7"], "r²SCAN+rVV10": {"core_hours": 1057.2, "card_hours": 0.55}, "rev-vdW-DF2": {"core_hours": 49.39}, "optB88-vdW": {"core_hours": 45.72}, "HSE06-D3(BJ)": {"core_hours": 3.43, "card_hours": 0.07}, "ωB97M-V": {"core_hours": 6.12, "card_hours": 0.18}, "searches, and other runs": {"core_hours": 395.4, "card_hours": 0.19}}}